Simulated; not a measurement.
{"formula": "CrNb2O6", "space_group": "C2/m", "property": "refractive index and optical absorption", "method": {"name": "r²SCAN+U by independent particles, moved to HSE06's gap, without excitons, local fields, phonons or spin–orbit coupling", "program": "dft", "known_error": "We have no test on magnets, and in our tests on 54 other crystals with direct gaps over 1.2 eV, it missed the refractive index measured below the gap by 3% on average."}, "notes": ["In a magnet one shift for all transitions is crude, and those within an ion's own shell, which colour many such crystals, are missing.", "The onsets share the error of HSE06's gap. In our tests on 44 magnetic insulators of 3d metals, HSE06 missed the measured gap, mostly an edge of absorption, by 0.7 eV on average, and was usually too wide.", "The remaining notes are on the crystal's structure and ground state.", "In our tests on oxides, the gap in r²SCAN with a U missed measured ones by 0.5 eV on average, and was about as often too wide as too narrow.", "r²SCAN+U can choose the wrong magnetic order, or give one to a crystal that really has none."], "caution": "The crystal's structure or ground state is in some doubt; see the notes after the results.", "values": {"refractive_index_at_long_wavelengths": 2.26, "electronic_permittivity": 5.12, "refractive_index_at_589_nm": 2.5, "refractive_index_at_589_nm_by_polarisation": {"at 15° from c": 2.2, "along b": 2.36, "at 40° from a": 2.88}, "birefringence_at_long_wavelengths": 0.327, "birefringence_at_589_nm": 0.676, "abbe_number": null, "onset_of_direct_absorption_at_1_per_μm_eV": 2.4, "onset_above_band_gap_eV": 0.0, "onset_of_direct_absorption_at_10_per_μm_eV": 2.45, "direct_absorption_at_589_nm_per_μm": 0, "efficiency_of_an_ideal_solar_cell_0.5_μm_thick_by_direct_absorption_percent": 14.5}, "structure": {"cell": {"a": 9.849, "b": 3.775, "c": 6.649, "beta": 114.81}, "sites": [["Cr", "2a", 0, 0, 0], ["Nb", "4i", 0.1835, 0, 0.6461], ["O", "4i", 0.0163, 0, 0.709], ["O", "4i", 0.3026, 0, 0.4301], ["O", "4i", 0.3483, 0, 0.9044]], "relaxed_in": "r²SCAN+U (U = 1 eV on Cr)", "starting_structure": "a calculated one from the Alexandria database"}, "ground_state": {"method": "r²SCAN+U", "program": "dft", "energy_above_hull_meV_per_atom": 60, "magnetic_order": "antiferromagnetic"}, "notes_on_the_results": {"notes": ["Every transition is moved up by 0.95 eV, which makes the least direct gap 2.40 eV, as in HSE06. That is also its band gap.", "The transition across r²SCAN+U's least direct gap is weak: its Kane energy 2|p|²/m is 0.09 eV, as a mean over polarisations. No transition at that point up to 3.0 eV higher has a mean Kane energy of 1 eV. But absorption is strong just above that gap, so the transition across the least direct gap doesn't describe the edge.", "Some polarisation reaches 1 per μm at 2.40 eV, and at 3.58 eV all of them do, a spread of 1.18 eV. The first polarisation lies at 44° from a and the last at 32° from a, 76° apart.", "Up to 9 eV, the mean ε₂, smoothed by 0.1 eV, has peaks of 3.2 at 2.6 eV, 1.6 at 3.3 eV, 1.7 at 4.2 eV and 7.3 at 6.8 eV.", "The mean index rises by 0.3181 from 656 to 486 nm, for an Abbe number of 4.7, which doesn't count, since the crystal absorbs at or near those wavelengths.", "Sunlight (AM1.5G) offers 7.6 mA/cm² above the band gap of 2.40 eV, of which a film 500 nm thick on a mirror, with no reflection at its front, absorbs 7.5. With only the radiative loss of a perfect absorber with that gap, a film's efficiency would be 14.5%.", "The remaining notes are on the crystal's structure and ground state.", "Another structure of this formula, one built by analogy with a form of CrTa₂O₆, in space group P4_2/mnm, lies 56 meV per atom below the crystal."]}, "run_times": {"this_property": ["HSE06 single point with band energies (18 atoms, 54 k-points, bands at 10 k-points, spin-polarised): 34 s on 16 vCPUs (AMD EPYC).", "r²SCAN+U single point with independent-particle optics (18 atoms, 200 k-points, 157 bands, k·p interpolation between the k-points, spin-polarised): 2.3 min on 16 vCPUs (Intel Xeon).", "r²SCAN+U single point with independent-particle optics (18 atoms, 200 k-points, 1 k-point for the optics, 53 empty bands, spin-polarised): 33 s on 16 vCPUs (Intel Xeon).", "Together these used 55 vCPU-minutes."]}}